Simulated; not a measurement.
{"formula": "Cd2BeO3", "space_group": "Cmc2_1", "property": "point defect", "of": {"defect": "Cd vacancy"}, "method": {"name": "HSE06 supercell at one k-point, with the atoms held where r²SCAN left them after a search in PBEsol, and corrected for its size", "program": "VASP 6.6.1, with our DFT code for the band gap and the permittivities, and pydefect 0.10.1 for the correction", "known_error": "This sort of defect wasn't checked systematically, but donors' levels deeper than 0.1 eV were 0.3 eV from measured ones on average, and anion vacancies' 0.5 eV; it binds localised holes less deeply than our study in r²SCAN, by up to 2 eV in the widest gaps."}, "notes": ["Charges from +4 to −2 were calculated, in a supercell of 72 atoms whose images lie 9.9 Å apart. There, at one mean-value k-point, away from Γ, VASP relaxed 46 defect structures with PBEsol, and then, with r²SCAN, the best at each charge that the defect held. A relaxation stops, often at its first step in the second functional, once it is predicted to gain under 4 meV more in the first or 8 meV in the second, and that gain is counted. One that runs out of steps may have up to 50 meV left. The size correction (after Kumagai and Oba) uses a static permittivity of 9.6 to 14.1 by axis.", "At a charge of 0 or above, the vacancy's holes can bond the anions around it in many ways. So further starting structures brought those anions together, or moved one towards the empty site. The most promising new structures, if any, were also relaxed in r²SCAN, and count where it finds them clearly lower. A still lower one isn't ruled out.", "Only the nearest neighbours are listed, so longer bonds may be left out.", "The remaining notes are on the crystal's structure and ground state.", "The gap of an oxide of Zn, Cd, In or tetravalent Sn in r²SCAN is often half the real one."], "caution": "Some of these results are doubtful; see the notes after them.", "structure": {"cell": {"a": 10.066, "b": 5.78, "c": 4.972}, "sites": [["Cd", "8b", 0.1554, 0.186, 0], ["Be", "4a", 0, 0.3484, 0.4795], ["O", "4a", 0, 0.4127, 0.1562], ["O", "8b", 0.1367, 0.1936, 0.5453]], "relaxed_in": "r²SCAN", "starting_structure": "a calculated one from the Alexandria database"}, "values": {"host_band_gap_eV": 2.15, "stable_charges": [2, -1, -2], "transition_levels": [{"charges": "+2/-1", "above_valence_band_eV": 0.84, "below_conduction_band_eV": 1.31}, {"charges": "-1/-2", "above_valence_band_eV": 1.07, "below_conduction_band_eV": 1.08}]}, "ground_state": {"method": "r²SCAN", "program": "our DFT code", "energy_above_hull_meV_per_atom": 82, "magnetic_order": "none"}, "notes_on_the_results": {"notes": ["VASP then ran HSE06 on five of the defect's structures and on the perfect cell, with the atoms held. Those are the states that were stable in r²SCAN or might become so, and the hybrid hasn't tested any other charge. The valence-band top is the perfect cell's highest level, moved by r²SCAN's step from its k-point to the true top, and the gap of 2.1 eV is HSE06's by our DFT code.", "As the Fermi level rises through the gap, the defect's charge goes from +2 to −1, then −2. (+2/−1) lies 0.84 eV above the valence-band top and 1.31 eV below the conduction-band bottom. It takes more than one electron at once (negative U), and there the charge +1 lies 1.19 eV higher by a hydrogen-like estimate and 0 lies 0.13 eV higher. (−1/−2) lies 1.07 eV above the valence-band top and 1.08 eV below the conduction-band bottom.", "Counting from the valence-band top, the study from r²SCAN's energies, in the same gap, has (+2/−1) unsettled at 0.68 eV; (−1/−2) at 1.35 eV. That study's energy at a charge of −1 isn't plain r²SCAN's, whose self-interaction tends to spread a carrier. The trapped hole's energy is taken from its orbital, as calculated in the same structure without that carrier.", "At a charge of −2, its 4 nearest O (at first 2.18 to 2.27 Å away) move by up to 0.3 Å outwards. At a charge of −1, with one unpaired electron and 70% of the atoms' spin on one O, its 4 nearest O (at first 2.18 to 2.27 Å away) move by up to 0.3 Å outwards. At a charge of +2, one O atom nearby moves 2.3 Å, into the empty site, and then has 2 O at 1.45 to 1.49 Å.", "At a charge of +4, HSE06 leaves a force of 0.9 eV/Å, net of any in the perfect cell, on an atom of a localised state that misses being stable by 0.31 eV, so that state might gain up to some tenths of an eV by relaxing. With self-interaction taken out, the study in r²SCAN traps a hole 1.35 eV from the valence-band top, at a charge of −1. Methods can differ by half an eV or more on such a carrier, even on one structure."]}, "run_times": {"this_property": ["Our DFT code, r²SCAN single point (12 atoms, 72 k-points): 12 s on 4 vCPUs (Intel Xeon Platinum 8259CL).", "Our DFT code, HSE06 single point with band energies (12 atoms, 150 k-points, bands at 3 k-points): 47 s on 16 vCPUs (AMD EPYC).", "Our DFT code, r²SCAN single point with band energies (12 atoms, 150 k-points, bands at 4 k-points): 7 s on 4 vCPUs (AMD EPYC 9R45).", "Our DFT code, r²SCAN DFPT Γ-point phonons, permittivity and Born charges with their ground state (12 atoms, 160 k-points, further k-points of its own for the field's response): 1.7 min on 16 vCPUs (AMD EPYC).", "pydefect, finite-size charge corrections, 59 runs: 2 to 6 s each on 4 vCPUs, summing to 2.5 min.", "Its runs, timed or not, include those on the perfect crystal, and the semilocal search for the defect's structures."]}}